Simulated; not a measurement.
{"formula": "DyCuPb", "space_group": "P6_3mc", "property": "phonon-limited electrical resistivity", "method": {"name": "Harmonic phonons and their coupling to the electrons by linear response in r²SCAN, without spin–orbit coupling, and then the Boltzmann equation, whose result our own script scales to the converged plasma energy", "program": "our DFT code", "known_error": "In our tests it gave 0.35 to 1.6 times the measured resistivities of 37 compounds, and typically 0.85 times, but no crystal in those tests has 4f moments."}, "notes": ["The mesh of phonons stands for a supercell 14 Å wide. The electrons' smearing of 0.4 eV, with which the phonons were calculated, can hide a weak charge-density wave. For the sums over the Fermi surface, the phonons and their coupling were interpolated onto a much denser mesh.", "The resistivity that is given without an axis is the inverse of the conductivity's mean over directions, the mean free path is a mean too, and the plasma energy a root mean square.", "The 4f moments of Dy, which would scatter the carriers too, are left out. Spin–orbit coupling is left out, which may matter with Pb.", "In our tests on 20 superconductors, λ in r²SCAN was typically 1.5 times the value inferred from experiment.", "The remaining notes are on the crystal's structure and ground state.", "A real form can lie above another if it is made at high pressure or temperature. DFT can also misrank two forms, as r²SCAN puts rutile above anatase, and hcp Co above bcc.", "Dy is calculated as trivalent, with its 4f electrons held in the core, so their moment and levels are left out. Its PAW file is pslibrary's, regenerated with an added f projector that was set by agreement with VASP.", "The ground state's values with spin–orbit coupling are our DFT code's without it, plus the changes that VASP finds in r²SCAN, since our DFT code can't add it with our PAW files that hold 4f electrons in the core."], "structure": {"cell": {"a": 4.567, "c": 7.367}, "sites": [["Dy", "2a", 0, 0, 0], ["Cu", "2b", "1/3", "2/3", 0.1693], ["Pb", "2b", "1/3", "2/3", 0.7697]], "relaxed_in": "r²SCAN", "starting_structure": "a calculated one from the Materials Project"}, "values": {"resistivity_300K_microohm_cm": 27, "resistivity_by_axis_300K_microohm_cm": {"a": 21, "c": 62}, "resistivity_rise_300K_percent_per_K": 0.35, "resistivity_77K_microohm_cm": 5.3, "resistivity_of_8nm_wire_along_best_of_three_axes_300K_microohm_cm": 74, "current_weighted_mean_free_path_300K_nm": 31, "drude_lifetime_300K_fs": 44, "electronic_thermal_conductivity_by_wiedemann_franz_300K_W_per_m_K": 28, "plasma_energy_eV": 2.0, "plasma_energy_by_axis_eV": {"a": 2.3, "c": 1.4}, "root_mean_square_fermi_speed_1e6_m_per_s": 0.54, "states_of_both_spins_at_fermi_level_per_eV_per_atom": 0.12, "electron_phonon_coupling_lambda": 0.08, "transport_electron_phonon_coupling": 0.09, "phonon_energy_below_which_half_of_the_transport_coupling_lies_meV": 12, "phonon_energy_below_which_half_of_the_resistivity_at_77K_lies_meV": 12}, "ground_state": {"method": "r²SCAN", "program": "our DFT code", "energy_above_hull_meV_per_atom": 27, "magnetic_order_without_4f_moments": "none"}, "notes_on_the_results": {"notes": ["In μΩ cm, the resistivity is 1207 times the transport coupling, λ_tr, over the square of the plasma energy in eV, times 0.98 for how fully 300 K excites the phonons, and times 0.98 for the rest: the current favours the states that scatter least, and the bands change within kT of the Fermi level. The rise with temperature and the value at 77 K are by Ziman's formula, which at 77 K lay 10 to 80% above the full Boltzmann equation in our tests.", "The wire is a square one along a, the best of three directions at right angles, whose walls scatter every electron diffusely. Wires in other directions may differ: in our two tests on cubic metals, they gave up to 7% more in NiAl, and about twice as much in ReO₃.", "The mean free path isn't scaled to the converged plasma energy, and its convergence with the mesh for the Fermi surface wasn't checked. With an eighth of the points on the mesh for the Fermi surface, the resistivity comes out 6% lower, and changes by up to 7% along single directions, and the wire's differs by under 1%. That is usually mostly the coarser mesh's own error, and no error bar. The full mesh's density of states is within 3% of the converged one. The phonons' own mesh wasn't refined. At q = (0.5, 0, 0) and q = (0.5, 0, 0.5) in the reciprocal axes of the cell that is given, where a distortion would double the primitive cell, the phonons are merely interpolated, so an instability there could be missed.", "The remaining notes are on the crystal's structure and ground state.", "The crystal lies 27 meV per atom above another structure of this formula, one built by analogy with a form of DyAuPb, in space group F-43m."]}, "run_times": {"this_property": ["Our DFT code, r²SCAN single point, 2 runs (6 atoms): 5 s (75 k-points) and 17 s (847 k-points) on 4 vCPUs (Intel Xeon).", "Our DFT code, r²SCAN relaxation (6 atoms, 320 k-points, 2 steps): 11 s on 4 vCPUs (Intel Xeon).", "Our DFT code, r²SCAN DFPT electron–phonon coupling with its ground state, Boltzmann resistivity and Eliashberg equations (6 atoms, 144 k-points, 18-point q-mesh, 3,888-point fine k- and q-mesh): 19 min on 16 vCPUs (Intel Xeon).", "Together these used 5.2 vCPU-hours."]}}